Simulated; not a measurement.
{"formula": "Tl4PbCl6", "space_group": "R-3c", "property": "relaxed structure and formation energy", "method": {"name": "r²SCAN+rVV10", "program": "dft"}, "notes": ["A learned potential took the relaxation's first steps, and DFT finished it. No distortion of lower symmetry was looked for, except any that an order of spins or orbitals brings, so the crystal may be unstable against one.", "The values with spin–orbit coupling rest on a further run, with no atom moved. All the others leave it out. In our tests on four compounds of Pb, formation energies lay 0.12 eV per atom below measured enthalpies on average without the coupling, and 0.03 below with it.", "The hull is built from a list of measured and predicted phases of these elements, in the same method. Most of those were relaxed by a learned potential and then loosely by DFT, which in a few left the potential's cell as it was.", "Without spin–orbit coupling, which lowers free atoms of Tl, Pb, Bi and Po, the cohesive energy is too high.", "A label such as Tl1 counts that element's sites, in the structure's order.", "The formation energy is relative to hcp Tl, fcc Pb and Cl₂ molecules.", "Without spin–orbit coupling, the gap in r²SCAN+rVV10 of a halide of Tl or Pb is typically about 10% too narrow.", "With spin–orbit coupling a gap in r²SCAN+rVV10 is usually too narrow, so it needn't be nearer the real one than the gap without."], "structure": {"cell": {"a": 12.336, "c": 15.294}, "sites": [["Tl", "6a", 0, 0, 0.25], ["Tl", "18e", 0.3751, 0, 0.25], ["Pb", "6b", 0, 0, 0], ["Cl", "36f", 0.0345, 0.2034, 0.391]], "relaxed_in": "r²SCAN+rVV10", "before_relaxation": {"source": "a calculated one from the Alexandria database", "space_group": "R-3c", "cell": {"a": 12.778, "c": 15.543}, "sites": [["Tl", "6a", 0, 0, 0.25], ["Tl", "18e", 0.362, 0, 0.25], ["Pb", "6b", 0, 0, 0], ["Cl", "36f", 0.0357, 0.1999, 0.3923]]}}, "values": {"formation_energy_eV_per_atom": -1.252, "energy_above_hull_meV_per_atom": 36, "cohesive_energy_eV_per_atom": 3.11, "band_gap_eV": 3.45, "gap_is_direct": false, "least_direct_gap_eV": 3.55, "density_g_per_cm3": 6.12, "volume_Å3_per_atom": 30.54, "magnetic_order": "none", "formation_energy_with_spin_orbit_eV_per_atom": -1.158, "band_gap_with_spin_orbit_eV": 3.04, "least_direct_gap_with_spin_orbit_eV": 3.09, "dimensions_of_bonding": 3, "is_polar": false, "nearest_neighbours_Å": {"Pb–Cl": 2.86, "Tl–Cl": 3.17}, "neighbours": {"Tl1": "6 Cl at 3.17 Å [distorted TlCl₆ trigonal prism]", "Tl2": "8 Cl at 3.20 to 3.51 Å", "Pb": "6 Cl at 2.86 Å [PbCl₆ octahedron]", "Cl": "1 Pb at 2.86 Å and 5 Tl at 3.17 to 3.51 Å"}, "shortest_distances_of_other_pairs_Å": {"Tl–Pb": 3.82}, "lowest_mixture_of_other_formulas": [{"formula": "TlCl", "space_group": "Pm-3m", "share_of_atoms": 0.636, "formation_energy_eV_per_atom": -1.214, "structure_is_from": "the Materials Project"}, {"formula": "TlPb2Cl5", "space_group": "P2_1/c", "share_of_atoms": 0.364, "formation_energy_eV_per_atom": -1.416, "structure_is_from": "the Materials Project"}], "energy_above_that_mixture_meV_per_atom": 36}, "notes_on_the_results": {"notes": ["Through its 6 Cl, Tl1 shares faces with 2 Pb, edges with 9 Tl, and corners with 6 Tl (Tl–Cl–Tl 160°). Through its 8 Cl, Tl2 shares faces with 4 Tl and 2 Pb, edges with 7 Tl, and corners with 6 Tl and 2 Pb. Through its 6 Cl, Pb shares faces with 8 Tl, and corners with 6 Tl.", "Another structure of this formula, one built by analogy in space group Pbam, lies 10 meV per atom below the crystal. That structure has a formation energy of −1.262 eV per atom and 29.4 Å³ per atom, and is listed with 22 atoms in its primitive cell. On its own mesh of k-points, that structure's gap is 3.1 eV in r²SCAN+rVV10.", "No moments survive from a start with parallel spins.", "The band gap is indirect, from the zone-boundary point k = (0, 0.5, 1) to a point near k = (0.28, 0.28, 0). At their nearest, the two edges' k-points lie 0.23 Å⁻¹ apart. The least direct gap lies at a point near k = (0.38, 0.38, 0). Here k is in the reciprocal axes of the conventional cell."], "on_the_method": {"known_error": "On compounds with a large volume per atom in our tests, it missed measured formation enthalpies by 0.06 eV per atom and volumes by 1.7% on average. Its competing phases and elements may have used any of our builds. Put on one zero, their energies agreed within 0.13 meV per atom in nine of ten, but about one magnetic run in fifty ended in another state."}}, "run_times": {"relaxation_and_ground_state": ["The learned potential PET-MAD, first guess at the structure, which DFT may not use (22 atoms): 10 s on 4 vCPUs (Intel Xeon).", "r²SCAN+rVV10 single point (22 atoms, 3×3×3 k-mesh, spin-polarised): 14 s on 16 vCPUs (Intel Xeon).", "r²SCAN+rVV10 single point (22 atoms, 3×3×3 k-mesh): 11 s on 4 vCPUs (AMD EPYC).", "r²SCAN+rVV10 relaxation, 2 runs (22 atoms): 14 s (3×3×3 k-mesh, 6 steps) and 15 s (54 k-points, 2 steps) on 16 vCPUs (Intel Xeon).", "r²SCAN+rVV10 single point with band energies, 2 runs (22 atoms, 3×3×3 k-mesh): 12 s (bands at 24 k-points) and 15 s (bands at 29 k-points) on 16 vCPUs (Intel Xeon).", "r²SCAN+rVV10+SOC single point with band energies, 2 runs (22 atoms, 3×3×3 k-mesh): 34 s (with a search for the band edges over many further k-points) and 44 s (bands at 11 k-points) on 16 vCPUs (Intel Xeon).", "Together these used 41 vCPU-minutes."]}}